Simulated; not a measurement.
{"formula": "CrTaNbO6", "space_group": "P4_2nm", "property": "refractive index and optical absorption", "method": {"name": "r²SCAN+U by independent particles, moved to HSE06's gap, without excitons, local fields, phonons or spin–orbit coupling", "program": "dft", "known_error": "We have no test on magnets, and in our tests on 54 other crystals with direct gaps over 1.2 eV, it missed the refractive index measured below the gap by 3% on average."}, "notes": ["Spin–orbit coupling, which is left out, may change the gap and this spectrum.", "The onsets share the error of HSE06's gap. In our tests on 44 magnetic insulators of 3d metals, HSE06 missed the measured gap, mostly an edge of absorption, by 0.7 eV on average, and was usually too wide.", "The remaining notes are on the crystal's structure and ground state.", "r²SCAN+U can choose the wrong magnetic order, or give one to a crystal that really has none."], "caution": "Some of these results are doubtful; see the notes after them.", "structure": {"cell": {"a": 4.692, "c": 9.154}, "sites": [["Cr", "2a", 0, 0, 0], ["Ta", "2a", 0, 0, 0.3391], ["Nb", "2a", 0, 0, 0.6646], ["O", "4c", 0.2031, 0.2031, 0.4954], ["O", "4c", 0.1969, 0.1969, 0.1686], ["O", "4c", 0.1995, 0.1995, 0.8368]], "relaxed_in": "r²SCAN+U (U = 1 eV on Cr)", "starting_structure": "a calculated one from the Alexandria database"}, "values": {"refractive_index_at_long_wavelengths": 2.56, "electronic_permittivity": 6.57, "refractive_index_at_589_nm": 2.83, "refractive_index_at_589_nm_by_polarisation": {"across c": 2.55, "along c": 3.33}, "birefringence_at_long_wavelengths": 0.269, "birefringence_at_589_nm": 0.902, "abbe_number": null, "onset_of_direct_absorption_at_1_per_μm_eV": 1.56, "onset_above_band_gap_eV": 0.3, "onset_of_direct_absorption_at_10_per_μm_eV": 2.19, "direct_absorption_at_589_nm_per_μm": 7.4, "efficiency_of_an_ideal_solar_cell_0.5_μm_thick_by_direct_absorption_percent": 25.1}, "ground_state": {"method": "r²SCAN+U", "program": "dft", "energy_above_hull_meV_per_atom": 16, "magnetic_order": "antiferromagnetic", "kind_of_order_is_decided_in_this_method": false}, "notes_on_the_results": {"notes": ["Every transition is moved up by 1.01 eV, which makes the least direct gap 1.28 eV, as in HSE06. The band gap in HSE06 is 1.26 eV, and without phonons nothing is absorbed between the two.", "The transition across r²SCAN+U's least direct gap is forbidden or nearly so: its Kane energy 2|p|²/m is under 0.01 eV. No transition at that point up to 3.0 eV higher has a mean Kane energy of 1 eV.", "Some polarisation reaches 1 per μm at 1.53 eV, and at 1.62 eV all of them do, a spread of 0.10 eV. By axis, it is first reached at 1.54 eV across c and 1.62 eV along c.", "Up to 8 eV, the mean ε₂, smoothed by 0.1 eV, has peaks of 5.7 at 2.8 eV, 2.3 at 4.3 eV, 6.5 at 5.9 eV and 6.1 at 7.3 eV.", "Light of 589 nm lies above the direct gap, so the index there is the real part of a complex one, which we haven't tested and which can change fast with the wavelength. The mean index doesn't rise from 656 nm to 486, where it is 2.87 and 2.87, so it has no Abbe number.", "Sunlight (AM1.5G) offers 37.3 mA/cm² above the band gap of 1.26 eV, of which a film 500 nm thick on a mirror, with no reflection at its front, absorbs 28.6. With only the radiative loss of a perfect absorber with that gap, a film's efficiency would be 25.1%. That is as uncertain as the absorption near the edge.", "The shift exceeds the gap that it corrects, so the strength of the absorption near the edge is uncertain. Where that absorption is strong, the index is uncertain too, even at long wavelengths. In a magnet one shift for all transitions is crude, and those within an ion's own shell, which colour many such crystals, are missing. Its magnetic order, with its orbitals, has less symmetry than the given structure, and so adds to any difference between polarisations. Domains, or warmth, would average that part out.", "The order of its spins splits polarisations that the given structure makes alike, so the spread of the onsets is unsure, and the birefringence may owe something to that order.", "HSE06 can hold up moments and open a false gap in a compound of a 4d or 5d metal that is really a metal, as many ruthenates and molybdates are.", "The remaining notes are on the crystal's structure and ground state.", "The ground state's band edges weren't searched for again with spin–orbit coupling, so its gap with that may be too wide.", "The crystal has moments on Nb, which has no U, and in our tests on such compounds so narrow a gap in r²SCAN+U was typically a seventh of HSE06's."]}, "run_times": {"this_property": ["HSE06 single point with band energies (36 atoms, 32 k-points, bands at 7 k-points, spin-polarised): 87 s on 32 vCPUs (AMD EPYC).", "r²SCAN+U single point with independent-particle optics (36 atoms, 98 k-points, 306 bands, k·p interpolation between the k-points, spin-polarised): 2.2 min on 16 vCPUs (AMD EPYC).", "r²SCAN+U single point with independent-particle optics (36 atoms, 98 k-points, 1 k-point for the optics, 101 empty bands, spin-polarised): 3.3 min on 16 vCPUs (AMD EPYC).", "Together these used 2.2 vCPU-hours."]}}